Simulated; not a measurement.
{"formula": "Tl2CdSiS4", "space_group": "I-42m", "property": "Bader charges", "method": {"name": "r²SCAN+rVV10, with Bader's analysis of the density", "program": "our DFT code", "known_error": "In our tests on over 100 crystals, our DFT code's and VASP's mean charges of an element differed by 0.01 e in the median, and by about 0.3 e at most, in perchlorates, where our DFT code's match a calculation with all the electrons."}, "notes": ["A Bader charge is not an oxidation state: in a salt it's usually smaller, and in an alloy it also counts how the atoms share the space.", "Our own script averages the atoms' charges, and gives any maximum of the density on a bond between two like atoms of a non-metal or metalloid to those atoms.", "The values leave out spin–orbit coupling.", "The remaining notes are on the crystal's structure and ground state.", "The gap in r²SCAN+rVV10 is typically 20 to 30% too narrow, by our tests.", "With spin–orbit coupling a gap in r²SCAN+rVV10 is usually too narrow, so it needn't be nearer the real one than the gap without."], "structure": {"cell": {"a": 7.723, "c": 6.455}, "sites": [["Tl", "4c", 0, 0.5, 0], ["Cd", "2a", 0, 0, 0], ["Si", "2b", 0, 0, 0.5], ["S", "8i", 0.1563, 0.1563, 0.2975]], "relaxed_in": "r²SCAN+rVV10", "starting_structure": "a calculated one, made by putting other elements into a structure from the Materials Project or the Crystallography Open Database and relaxing it with the learned potential PET-OMat"}, "values": {"mean_charges_e": {"Tl": 0.62, "Cd": 0.94, "Si": 2.66, "S": -1.21}, "mean_basin_volumes_Å3": {"Tl": 26.5, "Cd": 19.3, "Si": 5.9, "S": 28.6}}, "ground_state": {"method": "r²SCAN+rVV10", "program": "our DFT code", "energy_above_hull_meV_per_atom": 14, "magnetic_order": "none"}, "run_times": {"this_property": ["Our DFT code, r²SCAN+rVV10 single point with Bader charges (8 atoms, 192 k-points): 35 s on 4 vCPUs (Intel Xeon)."]}}